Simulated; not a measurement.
{"formula": "Li3DySb2", "space_group": "P-3m1", "property": "band gap", "method": {"name": "HSE06, without phonons or spin–orbit coupling", "program": "our DFT code", "known_error": "In our tests on six semiconductors with 4f electrons in the core, HSE06's gap was narrower than the measured one, mostly an edge of absorption, by 0.35 eV on average and by up to 0.6."}, "notes": ["Real 4f levels can lie within the gap, and absorb light below it.", "Spin–orbit coupling, which is left out, may narrow this gap.", "The remaining notes are on the crystal's structure and ground state.", "Dy is calculated as trivalent, with its 4f electrons held in the core, so their moment and levels are left out. Its PAW file is pslibrary's, regenerated with an added f projector that was set by agreement with VASP.", "The ground state's values with spin–orbit coupling are our DFT code's without it, plus the changes that VASP finds in r²SCAN, since our DFT code can't add it with our PAW files that hold 4f electrons in the core."], "caution": "The crystal's structure or ground state is in some doubt; see the notes after the results.", "structure": {"cell": {"a": 4.527, "c": 7.172}, "sites": [["Li", "1a", 0, 0, 0], ["Li", "2d", "1/3", "2/3", 0.1475], ["Dy", "1b", 0, 0, 0.5], ["Sb", "2d", "1/3", "2/3", 0.7479]], "relaxed_in": "r²SCAN", "starting_structure": "a calculated one from the Materials Project"}, "values": {"band_gap_eV": 0.12, "gap_type": "indirect", "valence_top_at": "Γ", "conduction_bottom_at": "L", "least_direct_gap_eV": 1.36, "least_direct_gap_at": "Γ", "band_gap_with_spin_orbit_eV": null}, "ground_state": {"method": "r²SCAN", "program": "our DFT code", "energy_above_hull_meV_per_atom": 0, "band_gap_eV": 0.0, "band_gap_with_spin_orbit_eV": 0.0, "magnetic_order_without_4f_moments": "none"}, "notes_on_the_results": {"notes": ["The gap with spin–orbit coupling isn't calculated, since our PAW files with 4f electrons in the core are only scalar-relativistic. The change that VASP finds in the ground state's gap can't stand in for it, since that gap is closed or may be inverted.", "The remaining notes are on the crystal's structure and ground state.", "The ground state's bands, in r²SCAN, touch or overlap only slightly, and that functional can close a real gap."]}, "run_times": {"this_property": ["Our DFT code, HSE06 single point with band energies (6 atoms, 144 k-points, bands at 1 k-point): 28 s on 16 vCPUs (AMD EPYC)."]}}